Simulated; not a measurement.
{"formula": "C8H9NO2", "space_group": "P2_1/c", "property": "Bader charges", "method": {"name": "r²SCAN+rVV10, with Bader's analysis of the density", "program": "our DFT code", "known_error": "In our tests on over 100 crystals, our DFT code's and VASP's mean charges of an element differed by 0.01 e in the median, and by about 0.3 e at most, in perchlorates, where our DFT code's match a calculation with all the electrons."}, "notes": ["Sites are numbered by element in the order of the structure's list, and are given only where an element's atoms differ by 0.05 e or more.", "A Bader charge is not an oxidation state: in a salt it's usually smaller, and in an alloy it also counts how the atoms share the space.", "Our own script averages the atoms' charges, and gives any maximum of the density on a bond between two like atoms of a non-metal or metalloid to those atoms.", "The remaining notes are on the crystal's structure and ground state.", "In a crystal of molecules, the gap in r²SCAN+rVV10 was typically 35 to 45% narrower than by G₀W₀ in our tests."], "structure": {"cell": {"a": 13.095, "b": 3.741, "c": 13.995, "beta": 92.03}, "sites": [["C", "4e", 0.0936, 0.1756, 0.3287], ["C", "4e", 0.1955, 0.1832, 0.8455], ["C", "4e", 0.226, 0.024, 0.9331], ["C", "4e", 0.2663, 0.2063, 0.7731], ["C", "4e", 0.3254, 0.6038, 0.4493], ["C", "4e", 0.3546, 0.734, 0.0441], ["C", "4e", 0.3647, 0.0787, 0.7879], ["C", "4e", 0.3934, 0.5733, 0.3757], ["H", "4e", 0.0759, 0.0374, 0.2617], ["H", "4e", 0.0929, 0.0981, 0.9815], ["H", "4e", 0.1132, 0.6601, 0.0869], ["H", "4e", 0.2418, 0.1711, 0.2058], ["H", "4e", 0.301, 0.5247, 0.0635], ["H", "4e", 0.3539, 0.568, 0.6016], ["H", "4e", 0.4196, 0.0958, 0.7319], ["H", "4e", 0.4311, 0.6191, 0.0431], ["H", "4e", 0.4704, 0.6747, 0.3875], ["O", "4e", 0.0678, 0.5666, 0.135], ["O", "4e", 0.16, 0.5035, 0.5053], ["N", "4e", 0.0256, 0.2158, 0.3918]], "relaxed_in": "r²SCAN+rVV10", "starting_structure": "a measured one from the Crystallography Open Database"}, "values": {"mean_charges_e": {"C": 0.14, "H": 0.17, "O": -1.0, "N": -0.7}, "charges_of_unlike_sites_e": {"C1": 0.65, "C2": 0.01, "C3": 0.53, "C4": -0.02, "C5": 0.02, "C6": 0.0, "C7": -0.02, "C8": -0.03, "H1": 0.12, "H2": 0.63, "H3": 0.63, "H4": 0.06, "H5": 0.03, "H6": 0.02, "H7": 0.03, "H8": 0.01, "H9": 0.03, "O1": -0.77, "O2": -1.22}, "mean_basin_volumes_Å3": {"C": 9.7, "H": 5.5, "O": 15.3, "N": 13.5}}, "ground_state": {"method": "r²SCAN+rVV10", "program": "our DFT code", "energy_above_hull_meV_per_atom": 250, "magnetic_order": "none"}, "notes_on_the_results": {"notes": ["The remaining notes are on the crystal's structure and ground state.", "Its volume ends 9% smaller than in the measured structure from which it began. The calculation leaves out thermal and zero-point expansion.", "Another structure of this formula, one from the Materials Project in space group P2_1/c too, made of separate C₈H₉O₂N molecules whose atoms are bonded differently, lies 101 meV per atom below the crystal."]}, "run_times": {"this_property": ["Our DFT code, r²SCAN+rVV10 single point with Bader charges (80 atoms, 60 k-points): 22 s on 16 vCPUs (AMD EPYC)."]}}